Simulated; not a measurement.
{"formula": "La6FeTe2", "space_group": "P-62m", "property": "relaxed structure and formation energy", "method": {"name": "r²SCAN+rVV10", "program": "dft"}, "notes": ["A learned potential took the relaxation's first steps, and DFT finished it. No distortion of lower symmetry was looked for, except any that an order of spins or orbitals brings, so the crystal may be unstable against one.", "The values with spin–orbit coupling rest on a further run, with no atom moved and the spins started along c. All the others leave it out.", "The hull is built from a list of measured and predicted phases of these elements, in the same method. Most of those were relaxed by a learned potential and then loosely by DFT, which in a few left the potential's cell as it was.", "In our tests the cohesive energies of 22 transition metals missed by 0.4 eV per atom on average, and a compound carries its elements' errors in proportion.", "The states at the Fermi level are averaged over about 0.1 eV.", "A label such as La1 counts that element's sites, in the structure's order.", "Our list of phases has no other structure of this formula, so none was compared.", "r²SCAN+rVV10 can give a metal moments that are too large, or that the real one lacks, and can choose the wrong order.", "r²SCAN puts the magnetic metals Cr, Fe and Co too low in energy beside many of their compounds, so this crystal's energy above the hull may be too high."], "caution": "Some of these results are doubtful; see the notes after them.", "structure": {"cell": {"a": 8.794, "c": 4.137}, "sites": [["La", "3f", 0.417, 0, 0], ["La", "3g", 0.7613, 0, 0.5], ["Fe", "1a", 0, 0, 0], ["Te", "2d", "1/3", "2/3", 0.5]], "relaxed_in": "r²SCAN+rVV10", "before_relaxation": {"source": "a calculated one from the Alexandria database", "space_group": "P-62m", "cell": {"a": 8.813, "c": 4.033}, "sites": [["La", "3f", 0.4144, 0, 0], ["La", "3g", 0.7672, 0, 0.5], ["Fe", "1a", 0, 0, 0], ["Te", "2d", "1/3", "2/3", 0.5]]}}, "values": {"formation_energy_eV_per_atom": -0.75, "energy_above_hull_meV_per_atom": 75, "cohesive_energy_eV_per_atom": 4.67, "band_gap_eV": 0.0, "states_at_fermi_level_per_eV_per_atom": 0.9, "unenhanced_sommerfeld_coefficient_mJ_per_K2_per_mol_of_atoms": 2.12, "density_g_per_cm3": 6.86, "volume_Å3_per_atom": 30.79, "magnetic_order": "antiferromagnetic", "kind_of_order_is_decided_in_this_method": true, "net_moment_μB_per_formula_unit": 0.0, "formation_energy_with_spin_orbit_eV_per_atom": -0.748, "band_gap_with_spin_orbit_eV": 0.0, "states_at_fermi_level_with_spin_orbit_per_eV_per_atom": 0.9, "dimensions_of_bonding": 3, "is_polar": false, "nearest_neighbours_Å": {"La–Fe": 2.95, "La–Te": 3.35}, "neighbours": {"La1": "4 Te at 3.35 Å, 6 La (2 at 3.67 and 4 at 3.80 Å) and 1 Fe at 3.67 Å", "La2": "2 Fe at 2.95 Å (89° apart), 2 Te at 3.42 Å and 8 La (2 at 3.64, 2 at 3.67 and 4 at 3.80 Å)", "Fe": "9 La (6 at 2.95 and 3 at 3.67 Å)", "Te": "9 La (6 at 3.35 and 3 at 3.42 Å)"}, "lowest_mixture_of_other_formulas": [{"formula": "La2Te", "space_group": "I4/mmm", "share_of_atoms": 0.667, "formation_energy_eV_per_atom": -1.236, "structure_is_from": "Alexandria"}, {"formula": "La", "share_of_atoms": 0.222}, {"formula": "Fe", "share_of_atoms": 0.111}], "energy_above_that_mixture_meV_per_atom": 75}, "notes_on_the_results": {"notes": ["Through its 4 Te, La1 shares edges with 8 La, and corners with 16 La (La–Te–La 68 to 142°). Through its 2 Te, La2 shares edges with 2 La, and corners with 12 La (La–Te–La 68 to 142°). That count leaves out Fe.", "The formation energy is relative to double hcp La, ferromagnetic bcc Fe and trigonal Te.", "The relaxed crystal is itself among the listed phases, one built by analogy with a form of Dy₆FeTe₂.", "A non-collinear magnetic order, of which none was calculated, is likely to be lower.", "In its magnetic order, a distortion strains the crystal by up to 0.4%, which is averaged out in the structure that is given."], "on_the_method": {"known_error": "On compounds with a large volume per atom in our tests, it missed measured formation enthalpies by 0.06 eV per atom and volumes by 1.7% on average. Its competing phases and elements may have used any of our builds. Put on one zero, their energies agreed within 0.13 meV per atom in nine of ten, but about one magnetic run in fifty ended in another state."}}, "run_times": {"relaxation_and_ground_state": ["The learned potential PET-OMat, first guess at the structure, which DFT may not use (9 atoms): 9 s on 4 vCPUs (AMD EPYC).", "r²SCAN+rVV10 single point, 3 runs (9 atoms): from 18 s (250 k-points, light settings) to 49 s (250 k-points, spin-polarised, light settings) on 4 vCPUs (AMD EPYC), summing to 1.8 min.", "r²SCAN+rVV10 single point, 7 runs (spin-polarised): from 16 s (9 atoms, 360 k-points, light settings) to 78 s (18 atoms, 180 k-points) on 16 vCPUs (AMD EPYC), summing to 5.1 min.", "r²SCAN+rVV10 relaxation, 2 runs (spin-polarised): 69 s (9 atoms, 225 k-points, 6 steps) and 89 s (18 atoms, 72 k-points, 4 steps) on 16 vCPUs.", "r²SCAN+rVV10 single point with band energies (18 atoms, 180 k-points, bands at 114 k-points, spin-polarised): 4.0 min on 16 vCPUs (AMD EPYC).", "r²SCAN+rVV10 single point with density of states (18 atoms, 32 k-points, 256-point k-mesh for the density of states, spin-polarised): 73 s on 16 vCPUs (AMD EPYC).", "r²SCAN+rVV10+SOC single point with density of states (18 atoms, 32 k-points, 256-point k-mesh for the density of states): 4.4 min on 16 vCPUs (AMD EPYC).", "Together these used 4.8 vCPU-hours."]}}